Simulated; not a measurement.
{"formula": "GeS2", "space_group": "I-42d", "property": "quasiparticle band gap", "method": {"name": "G₀W₀ from r²SCAN, without phonons or spin–orbit coupling, but for the values that name the coupling", "program": "dft", "known_error": "In our tests on 44 semiconductors without heavy atoms, none an oxide, G₀W₀ from r²SCAN missed the measured band gap by 0.15 eV on average, and was more often too wide."}, "notes": ["For the gap with spin–orbit coupling, each band edge is moved as the coupling moves it in r²SCAN.", "Excitons absorb light below this gap: by some tens of meV in a covalent semiconductor, by up to several tenths of an eV in an oxide, and by 1 to 4 eV where molecular ions or separate groups, such as NO₂⁻ or VO₄³⁻, hold them.", "The DFT code gives the quasiparticle levels, and our own scripts extrapolate them in plane waves and k-points and interpolate them onto a denser mesh of k-points.", "Coordinates of k are in the reciprocal axes of the conventional cell.", "The remaining notes are on the crystal's structure and ground state.", "The measured crystal that matches it was made under high pressure, and may be only metastable at normal pressure.", "A real form can lie above another if it is made at high pressure or temperature. DFT can also misrank two forms, as r²SCAN puts rutile above anatase, and hcp Co above bcc."], "caution": "The crystal's structure or ground state is in some doubt; see the notes after the results.", "structure": {"cell": {"a": 5.676, "c": 9.018}, "sites": [["Ge", "4a", 0, 0, 0], ["S", "8d", 0.2283, 0.25, 0.125]], "relaxed_in": "r²SCAN", "starting_structure": "a measured one from the Crystallography Open Database"}, "values": {"band_gap_eV": 4.23, "gap_type": "indirect, but nearly direct", "valence_top_at": "Γ", "conduction_bottom_at": "near k = (0, 0, 0.89)", "least_direct_gap_eV": 4.27, "least_direct_gap_at": "Γ", "numerical_error_eV": 0.06, "quasiparticle_weight_at_valence_top": 0.76, "quasiparticle_weight_at_conduction_bottom": 0.79, "gap_between_the_same_states_in_r²SCAN_eV": 2.97, "gap_between_the_same_states_with_bare_exchange_eV": 10.0, "band_gap_with_spin_orbit_eV": 4.22, "least_direct_gap_with_spin_orbit_eV": 4.26}, "measured": ["Measured on GeS2 (phase not stated): band gap 3.4 eV.", "Measured on GeS2 (amorphous): optical gap 3.15 eV."], "ground_state": {"method": "r²SCAN", "program": "dft", "energy_above_hull_meV_per_atom": 7, "band_gap_eV": 2.96, "magnetic_order": "none"}, "notes_on_the_results": {"notes": ["Other k-points, in another valley or along a flat band, lie so near an edge in energy that whether the gap is direct is too close to tell. Taken at face value, the conduction band is 0.04 eV higher at Γ than at a point near k = (0, 0, 0.89).", "On 32 k-points, with the screening and the empty bands cut off at 100 eV, G₀W₀'s gap is an unconverged 4.19 eV. Extrapolating the mesh, from 16 and 32 points, changes that by +0.03 eV. Extrapolating the basis, by runs with harder PAW files and cutoffs of up to 260 eV on a coarser mesh, and by a remainder that is fitted to higher cutoffs in small cells, changes it by +0.02 eV. An edge lies between the mesh's points, where the correction is interpolated. The numerical error is about ±0.06 eV, mostly from the basis.", "Spin–orbit coupling changes r²SCAN's gap by under 0.02 eV.", "The remaining notes are on the crystal's structure and ground state.", "Its volume ends 6% larger than in the measured structure from which it began, which is beyond the usual error.", "The crystal lies 7 meV per atom above another structure of this formula, a measured one (COD 2106673) in space group P2_1/c, whose strongest bonds, judged by their lengths, form layers."]}, "run_times": {"this_property": ["G₀W₀@r²SCAN quasiparticle energies with their ground state, 6 runs (6 atoms): from 8 s (4 k-points, 356 bands, 100 eV screening cutoff) to 48 s (4 k-points, 1,409 bands, 260 eV screening cutoff) on 4 vCPUs (AMD EPYC), summing to 2.1 min.", "r²SCAN single point with band energies, 2 runs (6 atoms, 75 k-points): 5 s (bands at 1 k-point) and 6 s (bands at 6 k-points) on 4 vCPUs (AMD EPYC).", "r²SCAN+SOC single point with band energies (6 atoms, 75 k-points, with a search for the band edges over many further k-points): 13 s on 16 vCPUs (AMD EPYC).", "Together these used 13 vCPU-minutes."]}}